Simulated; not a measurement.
{"formula": "CaCd4", "space_group": "Immm", "property": "electric field gradients and quadrupole couplings", "method": {"name": "r²SCAN", "program": "dft", "known_error": "In our tests on 74 crystals, 83 quadrupole couplings of various elements lay typically 10% from the measured ones, and within 25% four times in five, though small ones can be far off."}, "notes": ["The gradients are for atoms at rest. Vzz is the tensor's principal value of largest size. A coupling is the size of eQVzz/h, for the isotope's tabulated quadrupole moment Q (Stone, IAEA, INDC(NDS)-0833, 2021). A site's number counts its element's sites in the structure's order."], "caution": "Some of these results are doubtful; see the notes after them.", "structure": {"cell": {"a": 3.687, "b": 4.811, "c": 13.595}, "sites": [["Ca", "2a", 0, 0, 0], ["Cd", "4i", 0, 0, 0.3961], ["Cd", "4j", 0.5, 0, 0.2208]], "relaxed_in": "r²SCAN", "starting_structure": "a calculated one from the Alexandria database"}, "values": {"sites": {"Ca": {"Vzz_1e21_V_per_m2": 0.87, "asymmetry": 0.94, "Vzz_axis": "along c", "isotope": "43Ca", "quadrupole_coupling_size_MHz": 0.858, "highest_NQR_line_MHz": 0.166}, "Cd1": {"Vzz_1e21_V_per_m2": 10.2, "asymmetry": 0.39}, "Cd2": {"Vzz_1e21_V_per_m2": 8.24, "asymmetry": 0.3}}}, "ground_state": {"method": "r²SCAN", "program": "dft", "energy_above_hull_meV_per_atom": 20, "magnetic_order": "none"}, "notes_on_the_results": {"notes": ["At Cd1 and Cd2, a coarser mesh of k-points may change the gradient by up to a quarter, or by 0.04 × 10²¹ V/m² where it is small.", "Where the asymmetry is near 1, Vzz's sign and axis say little.", "The remaining notes are on the crystal's structure and ground state.", "Another structure of this formula, one built by analogy with a form of EuIn₄, in space group C2/m, lies 18 meV per atom below the crystal."]}, "run_times": {"this_property": ["r²SCAN single point with electric field gradients (5 atoms, 3,240 k-points): 11 s on 16 vCPUs (AMD EPYC).", "r²SCAN single point with electric field gradients (5 atoms, 1,875 k-points): 45 s on 4 vCPUs (Intel Xeon).", "Together these used 5.9 vCPU-minutes."]}}